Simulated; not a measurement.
{"formula": "ThOS", "space_group": "P4/nmm", "property": "Bader charges", "method": {"name": "r²SCAN, with Bader's analysis of the density", "program": "our DFT code", "known_error": "In our tests on over 100 crystals, our DFT code's and VASP's mean charges of an element differed by 0.01 e in the median, and by about 0.3 e at most, in perchlorates, where our DFT code's match a calculation with all the electrons."}, "notes": ["A Bader charge is not an oxidation state: in a salt it's usually smaller, and in an alloy it also counts how the atoms share the space.", "Our own script averages the atoms' charges, and gives any maximum of the density on a bond between two like atoms of a non-metal or metalloid to those atoms.", "The values leave out spin–orbit coupling.", "The remaining notes are on the crystal's structure and ground state.", "The gap in r²SCAN is typically 20 to 30% too narrow, by our tests.", "With spin–orbit coupling a gap in r²SCAN is usually too narrow, so it needn't be nearer the real one than the gap without."], "structure": {"origin_choice": 2, "cell": {"a": 3.977, "c": 6.772}, "sites": [["Th", "2c", 0.25, 0.25, 0.1995], ["O", "2a", 0.75, 0.25, 0], ["S", "2c", 0.25, 0.25, 0.6393]], "relaxed_in": "r²SCAN", "starting_structure": "a measured one from the Crystallography Open Database"}, "values": {"mean_charges_e": {"Th": 2.61, "O": -1.36, "S": -1.25}, "mean_basin_volumes_Å3": {"Th": 17.9, "O": 11.4, "S": 24.2}}, "ground_state": {"method": "r²SCAN", "program": "our DFT code", "energy_above_hull_meV_per_atom": 0, "magnetic_order": "none"}, "run_times": {"this_property": ["Our DFT code, r²SCAN single point with Bader charges (6 atoms, 384 k-points): 6 s on 4 vCPUs (AMD EPYC)."]}}